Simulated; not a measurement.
{"material": "amorphous SiO₂/largely crystalline HfO₂ with an oxide layer of 50% Ce and 50% Y", "family": "dipole layers between amorphous silica and largely crystalline hafnia", "design": {"dopant": "Y", "codopant": "Ce", "share": 50}, "added_cations_1e14_per_cm2": {"Ce": 3.63, "Y": 3.63}, "method": "Learned potentials made this structure. NEP89 quenched the two films, and PET-MAD relaxed them, and then, with every mass set to 25 u, melted the middle of the stack at 5000 K, held it at 3200 K for 4.5 ps, cooled it to 1400 K in 9 ps and then to 100 K, and relaxed it. r²SCAN at 500 eV (PAW, Γ point, dipole correction) then relaxed it for up to 12 steps, towards 0.12 eV/Å. Atoms tagged 0 stayed where the potentials put them, and those tagged 2 moved as one body. The undoped stacks' and crystalline oxides' values were calculated beforehand in the DFT code, with the same PAW files. A threshold shift is the vacuum step of a blank, which is the same stack with a layer of HfO₂, less this stack's.", "check_against_measurements": "This method missed its check: for six elements, differences between mean shifts were 0.32 V off, where 0.25 was allowed and predicting no change gives 0.44. That supports a large change's direction, and not its size. The other quantities are unchecked. No measured shift was compared for Ce. Measured with Y alone, in other stacks: −0.14 V for 0.1 nm of its oxide, and −0.22 V for 0.7 nm (Zheng et al., IEEE Transactions on Electron Devices, 2022).", "limits": "There is no silicon channel, gate metal or fixed charge, and the layer was put at the interface by hand. The potentials have no explicit long-range electrostatics. PET-MAD's energies favour large dipoles more than r²SCAN's do, so it probably exaggerates differences between layers. The slab's free faces can set its gap. The melt's height is fixed by an assumed volume for each oxide, which the added thickness mostly repeats.", "note": "This is one small glass. Its step scatters from glass to glass by 0.6 to 1.2 V, depending on the layer, so only the mean of many is a prediction. A state's shares are as the DFT code divides it among the atoms, and another division would give other shares.", "zero_of_the_shifts": "The blank only adds HfO₂ to HfO₂, which should shift nothing, yet its vacuum step lies 0.26 ± 0.05 V from that of the stack with no layer, for an unknown cause. So the zero of these shifts is unsure by about that much, and those from the blank were mostly more negative than the measured ones.", "threshold_shift_of_all_cells_V": {"mean": -0.413, "standard_error": 0.062, "cells": 125, "mean_from_the_stack_with_no_layer": -0.145}, "r2SCAN": {"vacuum_step_hafnia_less_silica_eV": -1.494, "slab_gap_eV": 1.319, "highest_filled_state_shares": {"O": 0.94, "Si": 0.0, "Hf": 0.06, "Ce": 0.0, "Y": 0.0}, "lowest_empty_state_shares": {"O": 0.04, "Si": 0.0, "Hf": 0.0, "Ce": 0.96, "Y": 0.0}, "threshold_shift_V": 0.403, "largest_force_left_eV_per_angstrom": 0.181, "dopants": {"Ce": {"effective_coordination_number": 5.13, "oxygen_bond_angstrom": 2.242, "share_of_its_oxygens_on_Si": 0.38, "share_of_its_oxygens_on_Hf": 0.71}, "Y": {"effective_coordination_number": 6.06, "oxygen_bond_angstrom": 2.329, "share_of_its_oxygens_on_Si": 0.45, "share_of_its_oxygens_on_Hf": 0.55}}, "Si_O_Si_bridges": 41, "oxygens_on_one_Si": 14, "O_O_bonds": 0}, "structure_from_the_learned_potentials": {"cell_angstrom": [10.5, 10.5, 29.0], "elements": "O O O Si O O Si Si O O O O O O Si O O Si Si O O O Si O O Si Si Si Si O O O Si Si O O O O O O O O O Si O Si O O O O O O Si Si Si O Si O Si O Si O O Si O Si Si O O O O O O O Hf Hf O O O Hf O O O Hf O Hf Hf O O O O Hf O Hf O O Hf O Hf O Hf O O Hf O Hf O O O O O O Hf O O O O Hf Hf Hf O O O O O Hf O Hf O O O Hf Hf Hf O O Hf O Hf O O O O O O O O Ce Y Ce O Y Y Ce O O O O O O O Ce Y O O O", "tags": "0101010001001100011110011111000000101000011100110011001110000000111100112121111221111222211111112111122221221222211122112221111212112112212211211111111111111111111111", "positions_angstrom": [[1.491, 1.993, 8.633], [2.285, 3.969, 10.279], [9.067, 2.102, 5.127], [6.134, 9.694, 10.85], [9.126, 8.83, 7.285], [0.557, 4.364, 13.13], [10.117, 4.784, 8.009], [3.852, 3.66, 6.296], [1.049, 8.034, 7.351], [5.256, 8.757, 9.851], [8.272, 7.332, 5.284], [5.706, 0.946, 7.854], [7.365, 2.409, 9.234], [0.374, 10.178, 8.592], [5.2, 6.271, 6.911], [8.322, 10.027, 5.089], [3.523, 3.583, 7.856], [0.61, 0.967, 9.489], [2.386, 1.124, 13.694], [1.356, 8.397, 11.856], [9.457, 9.278, 11.954], [2.605, 4.09, 5.384], [10.39, 8.672, 8.287], [1.002, 0.607, 11.008], [7.102, 4.87, 16.116], [8.706, 3.007, 9.951], [3.866, 9.013, 14.0], [10.151, 5.703, 13.245], [1.323, 4.971, 5.758], [8.034, 4.657, 5.481], [4.728, 7.453, 5.905], [4.507, 6.543, 8.358], [7.152, 0.854, 8.605], [3.943, 8.838, 6.201], [2.998, 7.578, 10.125], [4.949, 4.838, 6.206], [9.552, 4.38, 9.517], [9.481, 3.463, 7.305], [6.614, 1.457, 5.408], [8.233, 0.871, 7.386], [0.058, 4.29, 5.019], [7.286, 10.282, 9.796], [3.535, 7.855, 15.11], [4.098, 7.972, 9.03], [1.112, 4.947, 7.386], [1.286, 8.006, 5.739], [9.675, 1.692, 9.829], [3.908, 1.995, 9.899], [4.82, 10.1, 5.774], [6.773, 6.34, 7.172], [2.893, 2.058, 14.915], [10.18, 7.934, 9.708], [9.26, 3.594, 5.688], [5.319, 1.043, 6.264], [2.784, 2.936, 9.157], [2.784, 6.239, 12.503], [4.509, 1.889, 11.402], [9.29, 6.03, 7.369], [9.034, 8.709, 5.66], [0.013, 8.662, 5.011], [8.076, 6.075, 6.288], [2.578, 8.879, 5.35], [1.52, 6.485, 5.261], [8.101, 0.973, 5.763], [3.92, 8.526, 12.467], [2.769, 7.631, 11.723], [10.353, 8.08, 11.341], [10.051, 6.588, 11.894], [3.565, 8.89, 7.78], [4.25, 2.17, 5.868], [5.395, 0.535, 11.433], [5.238, 9.74, 14.499], [6.796, 5.38, 23.283], [0.268, 6.542, 14.554], [4.084, 5.617, 23.383], [1.538, 8.233, 18.922], [6.314, 2.344, 14.646], [6.17, 0.311, 19.808], [0.812, 1.468, 13.657], [4.2, 1.715, 23.422], [8.108, 0.266, 23.425], [9.024, 3.001, 14.51], [3.151, 1.675, 12.367], [8.382, 7.313, 19.721], [10.426, 7.464, 19.796], [6.865, 7.308, 22.596], [1.302, 3.573, 21.814], [5.162, 7.33, 23.816], [10.382, 3.498, 23.402], [4.223, 4.751, 19.146], [8.188, 0.508, 13.774], [7.333, 9.169, 14.043], [8.894, 0.096, 18.659], [0.292, 0.92, 18.381], [8.178, 1.374, 21.13], [3.768, 8.49, 18.797], [9.458, 9.088, 23.218], [1.472, 2.36, 17.518], [3.03, 3.242, 18.545], [1.448, 10.298, 19.697], [7.685, 1.639, 19.203], [7.924, 8.066, 23.989], [8.211, 6.19, 21.452], [9.074, 5.117, 22.977], [5.591, 1.964, 21.989], [4.247, 10.4, 19.48], [2.614, 2.124, 22.341], [4.794, 5.404, 21.568], [8.542, 5.51, 18.786], [2.23, 5.03, 22.82], [2.878, 0.006, 23.582], [8.383, 9.021, 21.508], [6.286, 3.886, 21.835], [3.528, 1.726, 19.586], [3.424, 9.832, 21.269], [1.531, 4.023, 19.742], [10.157, 6.777, 23.462], [4.073, 8.944, 23.052], [4.414, 6.652, 19.67], [9.097, 9.485, 16.805], [4.531, 3.665, 23.897], [5.392, 0.025, 23.542], [7.919, 3.304, 22.881], [4.547, 10.49, 17.396], [6.663, 7.564, 15.197], [10.23, 4.479, 18.731], [6.818, 3.486, 19.936], [9.285, 1.809, 22.759], [2.375, 4.691, 15.305], [0.106, 0.36, 23.37], [0.532, 9.459, 17.499], [8.079, 1.681, 15.566], [6.728, 0.124, 21.917], [2.008, 6.518, 15.557], [9.542, 2.636, 18.876], [2.777, 7.358, 23.278], [1.587, 0.228, 21.849], [8.582, 5.526, 13.7], [1.194, 6.835, 22.071], [5.698, 8.779, 21.649], [0.304, 1.809, 21.265], [10.448, 5.114, 21.396], [0.736, 8.804, 22.185], [7.061, 2.229, 17.332], [10.293, 4.714, 16.795], [9.045, 8.533, 15.049], [6.349, 7.068, 19.876], [4.856, 1.472, 15.896], [2.633, 4.173, 12.341], [5.51, 8.359, 16.752], [8.431, 3.036, 11.559], [7.268, 3.768, 13.248], [0.72, 3.162, 15.374], [9.716, 0.916, 12.237], [8.184, 7.933, 17.694], [5.092, 6.532, 17.601], [4.471, 3.172, 17.104], [7.256, 10.217, 16.077], [6.753, 8.935, 12.122], [5.117, 3.248, 12.042], [2.662, 10.095, 14.086], [6.26, 4.497, 17.866], [8.674, 6.332, 15.825], [9.826, 1.039, 16.417], [1.708, 6.876, 17.458], [2.493, 7.012, 20.437]]}, "structure_after_r2SCAN": {"cell_angstrom": [10.5, 10.5, 29.0], "elements": "O O O Si O O Si Si O O O O O O Si O O Si Si O O O Si O O Si Si Si Si O O O Si Si O O O O O O O O O Si O Si O O O O O O Si Si Si O Si O Si O Si O O Si O Si Si O O O O O O O Hf Hf O O O Hf O O O Hf O Hf Hf O O O O Hf O Hf O O Hf O Hf O Hf O O Hf O Hf O O O O O O Hf O O O O Hf Hf Hf O O O O O Hf O Hf O O O Hf Hf Hf O O Hf O Hf O O O O O O O O Ce Y Ce O Y Y Ce O O O O O O O Ce Y O O O", "tags": "0101010001001100011110011111000000101000011100110011001110000000111100112121111221111222211111112111122221221222211122112221111212112112212211211111111111111111111111", "positions_angstrom": [[1.491, 1.993, 8.633], [2.402, 3.877, 10.341], [9.067, 2.102, 5.127], [6.144, 9.6, 10.734], [9.126, 8.83, 7.285], [0.563, 4.077, 12.862], [10.117, 4.784, 8.009], [3.852, 3.66, 6.296], [1.049, 8.034, 7.351], [5.211, 8.736, 9.757], [8.272, 7.332, 5.284], [5.706, 0.946, 7.854], [7.337, 2.412, 9.218], [0.373, 10.197, 8.486], [5.2, 6.271, 6.911], [8.322, 10.027, 5.089], [3.523, 3.583, 7.856], [0.57, 0.957, 9.416], [2.388, 0.948, 13.468], [1.307, 8.38, 11.865], [9.329, 9.04, 12.122], [2.605, 4.09, 5.384], [10.39, 8.672, 8.287], [0.863, 0.484, 10.932], [7.105, 4.549, 15.58], [8.684, 3.018, 9.913], [4.064, 8.91, 13.806], [10.188, 5.44, 12.985], [1.323, 4.971, 5.758], [8.034, 4.657, 5.481], [4.728, 7.453, 5.905], [4.507, 6.543, 8.358], [7.152, 0.854, 8.605], [3.943, 8.838, 6.201], [2.924, 7.482, 10.084], [4.949, 4.838, 6.206], [9.547, 4.385, 9.513], [9.481, 3.463, 7.305], [6.614, 1.457, 5.408], [8.233, 0.871, 7.386], [0.058, 4.29, 5.019], [7.322, 10.233, 9.742], [3.766, 7.714, 14.858], [4.036, 7.941, 9.008], [1.112, 4.947, 7.386], [1.286, 8.006, 5.739], [9.659, 1.713, 9.762], [3.966, 1.891, 9.753], [4.82, 10.1, 5.774], [6.773, 6.34, 7.172], [2.897, 2.111, 14.47], [10.142, 8.008, 9.724], [9.26, 3.594, 5.688], [5.319, 1.043, 6.264], [2.816, 2.897, 9.146], [2.691, 6.248, 12.602], [4.481, 1.737, 11.273], [9.29, 6.03, 7.369], [9.034, 8.709, 5.66], [0.013, 8.662, 5.011], [8.076, 6.075, 6.288], [2.578, 8.879, 5.35], [1.52, 6.485, 5.261], [8.101, 0.973, 5.763], [3.894, 8.506, 12.27], [2.691, 7.58, 11.675], [10.307, 7.999, 11.356], [10.162, 6.418, 11.699], [3.565, 8.89, 7.78], [4.25, 2.17, 5.868], [5.452, 0.447, 11.356], [5.48, 9.556, 14.215], [6.76, 4.998, 22.862], [0.291, 6.221, 14.318], [4.048, 5.235, 22.962], [1.562, 7.89, 18.464], [6.302, 2.064, 14.392], [6.157, -0.038, 19.392], [0.797, 1.079, 13.586], [4.164, 1.332, 23.001], [8.072, -0.117, 23.004], [9.067, 2.724, 14.245], [3.077, 1.357, 12.072], [8.325, 7.02, 19.326], [10.409, 6.865, 19.172], [6.829, 6.925, 22.175], [1.265, 3.191, 21.392], [5.126, 6.948, 23.395], [10.345, 3.115, 22.981], [4.204, 4.5, 18.671], [8.133, 0.355, 13.505], [7.627, 8.889, 13.674], [8.944, -0.168, 18.404], [0.301, 0.708, 18.16], [8.122, 1.03, 20.744], [3.739, 8.179, 18.405], [9.422, 8.705, 22.797], [1.531, 2.001, 17.123], [3.014, 2.961, 18.146], [1.49, 9.958, 19.34], [7.675, 1.362, 18.84], [7.888, 7.683, 23.568], [8.175, 5.808, 21.031], [9.038, 4.734, 22.555], [5.555, 1.581, 21.568], [4.222, 10.092, 19.077], [2.578, 1.741, 21.92], [4.758, 5.022, 21.147], [8.372, 5.247, 18.247], [2.193, 4.647, 22.399], [2.842, -0.376, 23.161], [8.347, 8.638, 21.086], [6.25, 3.503, 21.413], [3.555, 1.443, 19.149], [3.44, 9.522, 20.865], [1.525, 3.678, 19.364], [10.121, 6.394, 23.041], [4.037, 8.561, 22.631], [4.407, 6.366, 19.272], [9.189, 9.251, 16.533], [4.495, 3.282, 23.476], [5.356, -0.358, 23.121], [7.883, 2.922, 22.46], [4.626, 10.179, 17.005], [6.824, 7.323, 14.821], [10.162, 4.343, 18.52], [6.766, 3.181, 19.515], [9.249, 1.426, 22.338], [2.494, 4.548, 14.859], [0.07, -0.023, 22.949], [0.59, 9.239, 17.193], [8.072, 1.418, 15.319], [6.692, -0.258, 21.496], [2.155, 6.382, 15.013], [9.504, 2.449, 18.572], [2.741, 6.975, 22.857], [1.551, -0.155, 21.428], [8.629, 5.331, 13.443], [1.157, 6.452, 21.65], [5.662, 8.396, 21.228], [0.267, 1.415, 20.782], [10.384, 4.716, 20.943], [0.699, 8.421, 21.764], [7.004, 1.964, 17.002], [10.373, 4.463, 16.589], [9.239, 8.247, 14.83], [6.337, 6.75, 19.524], [4.774, 1.174, 15.49], [2.782, 4.065, 12.429], [5.718, 8.138, 16.392], [8.389, 3.003, 11.51], [7.182, 3.708, 13.234], [0.724, 2.969, 15.128], [9.658, 0.948, 12.151], [8.105, 7.742, 17.373], [5.239, 6.281, 17.227], [4.449, 2.899, 16.687], [7.388, 9.944, 15.769], [6.737, 8.689, 11.891], [4.992, 3.091, 12.02], [2.97, 10.084, 14.129], [6.224, 4.207, 17.416], [8.759, 6.056, 15.605], [9.802, 0.814, 16.194], [1.824, 6.706, 16.922], [2.456, 6.672, 20.028]]}, "run_times": ["melt and quench of 2 cells with the learned potential PET-MAD, 64 runs (166 atoms): 2,122 to 6,489 s each on 4 vCPUs (AMD EPYC, Intel Xeon).", "r²SCAN relaxation, 128 runs (166 atoms): 437 to 18,633 s each on 16 vCPUs (AMD EPYC, Intel Xeon).", "HSE06 single point, 4 runs (166 atoms): 492 to 839 s each on 16 vCPUs (AMD EPYC)."]}